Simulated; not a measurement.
{"formula": "In2Se3", "space_group": "P-3m1", "property": "Seebeck coefficient against doping and temperature", "of": {"carriers": "holes"}, "method": {"name": "Boltzmann equation at a constant relaxation time, on HSE06's bands with spin–orbit coupling, as our own script fitted them to its levels and r²SCAN's", "program": "The DFT code and BoltzTraP2 26.3.1", "known_error": "In our tests on 16 doped crystals with gaps under 1 eV in r²SCAN, it missed 66 measured coefficients by 20 μV/K in the median, and nine in ten by under 70. Our checks add no k-points between the lines that a note describes, so a value can occasionally be off by several times what they show, above all where many bands cross near an edge, as in a supercell."}, "notes": ["The undoped values hang on the gap, and the coefficient above all on the assumption that electrons and holes have the same relaxation time. At 300 K they hold only for a perfect crystal, since a real one's defects can outnumber so few carriers.", "Each mass is that of one parabolic band with as many holes and the same conductivity or Seebeck coefficient. Those are of the holes alone, and count the undoped crystal's own among them.", "The values without an axis are for grains of all orientations side by side.", "While one sign of carrier conducts, the coefficient depends on how the relaxation time changes with energy, and not on its length. The second set of values has scattering in proportion to the density of states, which in doped crystals missed measurements by more, nearly always falling short, and sometimes had the wrong sign.", "Doping only moves the Fermi level in the static crystal's bands, which is crude at 10²¹ per cm³. Phonon drag and polarons are left out, and whether the crystal can be so doped or so heated isn't calculated.", "The remaining notes are on the crystal's structure and ground state.", "A real form can lie above another if it is made at high pressure or temperature. DFT can also misrank two forms, as r²SCAN puts rutile above anatase, and hcp Co above bcc."], "caution": "Some of these results are doubtful; see the notes after them.", "structure": {"cell": {"a": 3.955, "c": 9.548}, "sites": [["In", "2d", "1/3", "2/3", 0.1947], ["Se", "1a", 0, 0, 0], ["Se", "2d", "1/3", "2/3", 0.6661]], "relaxed_in": "r²SCAN+rVV10", "starting_structure": "a calculated one from the Materials Project"}, "values": {"net_doping_per_cm3": [1e+18, 1e+19, 1e+20, 1e+21], "seebeck_coefficient_microvolt_per_K": {"300 K": [679, 481, 284, 101], "600 K": [286, 545, 356, 165], "900 K": [-148, 140, 388, 206]}, "seebeck_coefficient_with_scattering_by_density_of_states_microvolt_per_K": {"300 K": [646, 448, 255, 79], "600 K": [-483, 370, 322, 132], "900 K": [-351, -358, 204, 173]}, "seebeck_coefficient_by_axis_microvolt_per_K": {"a": {"300 K": [674, 476, 280, 112], "600 K": [31, 554, 377, 194], "900 K": [-260, -26, 407, 237]}, "c": {"300 K": [681, 483, 286, 96], "600 K": [514, 540, 345, 149], "900 K": [70, 333, 376, 184]}}, "conductivity_over_relaxation_time_1e18_per_ohm_m_s": {"300 K": [0.039, 0.39, 3.8, 35], "600 K": [0.06, 0.35, 3.4, 32], "900 K": [0.73, 0.65, 3.1, 29]}, "conductivity_over_relaxation_time_by_axis_1e18_per_ohm_m_s": {"a": {"300 K": [0.019, 0.19, 1.8, 16], "600 K": [0.042, 0.18, 1.7, 17], "900 K": [0.72, 0.53, 1.8, 18]}, "c": {"300 K": [0.079, 0.79, 7.9, 73], "600 K": [0.094, 0.68, 6.7, 61], "900 K": [0.75, 0.91, 5.6, 51]}}, "undoped_seebeck_coefficient_microvolt_per_K": {"300 K": -464, "600 K": -244, "900 K": -175}, "undoped_seebeck_coefficient_with_scattering_by_density_of_states_microvolt_per_K": {"300 K": -992, "600 K": -508, "900 K": -347}, "undoped_seebeck_coefficient_by_axis_microvolt_per_K": {"a": {"300 K": -766, "600 K": -402, "900 K": -276}, "c": {"300 K": 64, "600 K": 50, "900 K": 33}}, "undoped_conductivity_over_relaxation_time_1e18_per_ohm_m_s": {"300 K": 7.7e-05, "600 K": 0.065, "900 K": 0.76}, "undoped_conductivity_over_relaxation_time_by_axis_1e18_per_ohm_m_s": {"a": {"300 K": 7.3e-05, "600 K": 0.064, "900 K": 0.77}, "c": {"300 K": 8.4e-05, "600 K": 0.068, "900 K": 0.75}}, "undoped_carriers_of_each_sign_per_cm3": {"300 K": 500000000000000.0, "600 K": 4.5e+17, "900 K": 5.7e+18}, "fermi_level_below_the_valence_band_top_eV": {"300 K": [-0.14, -0.08, -0.02, 0.07], "600 K": [-0.33, -0.22, -0.1, 0.05], "900 K": [-0.41, -0.35, -0.19, 0.01]}, "conductivity_mass_in_electron_masses": {"300 K": [0.73, 0.73, 0.73, 0.79], "600 K": [0.82, 0.82, 0.83, 0.88], "900 K": [0.92, 0.92, 0.93, 0.98]}, "seebeck_mass_in_electron_masses": {"300 K": [4.2, 4.2, 4.2, 3.6], "600 K": [3.7, 3.7, 3.7, 3.5], "900 K": [3.5, 3.5, 3.5, 3.4]}, "highest_power_factor_over_relaxation_time_1e10_W_per_m_K2_s": {"300 K": 43, "600 K": 87, "900 K": 120}, "doping_at_that_power_factor_per_cm3": {"300 K": 4e+20, "600 K": 1e+21, "900 K": 1e+21}, "seebeck_coefficient_at_that_power_factor_microvolt_per_K": {"300 K": 164, "600 K": 165, "900 K": 206}, "gap_of_these_bands_eV": 0.6}, "ground_state": {"method": "r²SCAN+rVV10", "program": "dft", "energy_above_hull_meV_per_atom": 20, "magnetic_order": "none"}, "notes_on_the_results": {"notes": ["The bands are r²SCAN's, corrected by a fit to HSE06's own levels at 46 k-points. Near the edges the fit misses a point that is left out of it by about 6 meV, on average.", "The bands have a gap of 0.60 eV, against a gap of 0.30 eV in r²SCAN with spin–orbit coupling.", "Within 0.3 eV of their top, the valence bands have maxima at a point near k = (0.13, 0.13, 0) (6 valleys), at Γ (one valley, 0.11 eV lower), at a point near k = (0, 0.17, 0.44) (6 valleys, 0.15 eV lower) and at A (one valley, 0.23 eV lower). Here k is in the reciprocal axes of the conventional cell. Valleys with a barrier of under 15 meV between them count as one. Where two bands cross, the interpolation can make the crossing look like a valley.", "The sums count the calculated bands' states within 1.2 eV of the band edges, with BoltzTraP2's limit on the Fermi function's argument (fd._FD_XMAX) set to 60. For the second set, our script finds the mean squared velocity at each energy in bins of 0.005 meV, on up to eight randomly shifted k-meshes.", "BoltzTraP2 interpolated the bands from 1,365 k-points that symmetry leaves distinct, and misses further points near the edges by about 1 meV. The crystal's lattice planes lie up to 9.5 Å apart, so each k-point near a band edge was put on a line of 16 across the zone, at right angles to those planes. As a check, the sums were repeated with lines of half as many, and with a Fourier series that is smoother from one line to the next, each time with other random shifts. That changes the given tables of Seebeck coefficients and conductivities by 1% or less, with a coefficient's size taken as at least 86 μV/K and at most 500.", "The undoped crystal's own electrons and holes change the coefficient by 10 μV/K or more up to 10¹⁸ per cm³ at 600 K and up to 10²⁰ at 900 K, and the second set's often at heavier doping and lower temperature too. Those values, of which some even have their sign reversed, hang on the gap, and on giving electrons and holes the same relaxation time.", "The highest power factor is sought among the dopings of 10¹⁷ to 10²¹ per cm³ that give the coefficient the carriers' own sign, and leave the Fermi level within 0.5 eV of the gap. At 600 and 900 K it is still rising at one of those limits.", "The remaining notes are on the crystal's structure and ground state.", "The crystal lies 20 meV per atom above another structure of this formula, one built by analogy with a form of In₂S₃, in space group I4_1/amd.", "In r²SCAN+rVV10, a gap as narrow as this crystal's is often half the real one, or less."]}, "run_times": {"this_property": ["r²SCAN single point, 2 runs (5 atoms): 3 s (72 k-points) and 7 s (400 k-points) on 4 vCPUs (Intel Xeon).", "r²SCAN single point with band energies, 3 runs (5 atoms, 243 k-points): from 5 s (bands at 31 k-points) to 12 s (bands at 140 k-points) on 4 vCPUs (Intel Xeon), summing to 24 s.", "r²SCAN+SOC single point with band energies, 10 runs (5 atoms, 144 k-points): from 18 s (bands at 99 k-points) to 73 s (bands at 181 k-points) on 16 vCPUs, summing to 8.3 min.", "r²SCAN+SOC single point with band energies, 2 runs (5 atoms, 144 k-points): 28 s (bands at 9 k-points) and 34 s (bands at 10 k-points) on 4 vCPUs.", "Gaussian-process model of a hybrid's correction to the bands, 3 runs: 1 to 2 s each on 4 vCPUs (AMD EPYC), summing to 5 s.", "HSE06+SOC single point with band energies, 2 runs (5 atoms, 50 k-points, light settings): 4.0 min (bands at 20 k-points) and 6.5 min (bands at 16 k-points) on 16 vCPUs (AMD EPYC).", "BoltzTraP2, band interpolation and Boltzmann transport, 3 runs (5 atoms, 8 bands): from 21 s (1,365 irreducible k-points) to 25 s (1,225 irreducible k-points) on 4 vCPUs (AMD EPYC), summing to 70 s.", "BoltzTraP2, band interpolation and search for valleys (5 atoms, 8 bands, 468 irreducible k-points): 8 s on 4 vCPUs (AMD EPYC).", "Together these used 5.2 vCPU-hours."]}}